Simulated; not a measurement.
{"formula": "ScSI", "space_group": "Pmmn", "property": "the band gap in LAK, TASK, mTASK or HLE17, semilocal stand-ins for a hybrid", "method": {"name": "a meta-GGA made for gaps, starting from the crystal as relaxed in r²SCAN+rVV10", "program": "VASP 6.6.1", "settings": {"functional": "mTASK"}, "run_in": "mTASK", "in_general": "Each meta-GGA is self-consistent on the ground state's structure and magnetic order, without spin–orbit coupling. Against measured gaps, our mean signed errors for s–p semiconductors and for insulators over 4.5 eV were: TASK +0.1 and −0.5 eV, mTASK +0.4 and +0.5, LAK −0.2 and −2.4, HLE17 −0.3 and −1.7, and r²SCAN −0.6 and −2.5. All were low for oxides with empty d shells, and TASK averaged −0.7 in oxides and fluorides. VASP gives the levels, and our own scripts find the band edges. Any check in GPAW calls Libxc through a wrapper of our own for LAK and HLE17, and makes some of its PAW files afresh."}, "structure": {"origin_choice": 2, "cell": {"a": 3.901, "b": 5.07, "c": 8.939}, "sites": [["Sc", "2a", 0.25, 0.25, 0.1122], ["S", "2b", 0.25, 0.75, 0.0767], ["I", "2b", 0.25, 0.75, 0.6512]], "relaxed_in": "r²SCAN+rVV10", "starting_structure": "a calculated one, made by putting other elements into a structure from the Materials Project or the Crystallography Open Database and relaxing it with the learned potential PET-OMat"}, "values": {"band_gap_in_mTASK_in_eV": 2.76, "excess_of_the_least_direct_gap_over_the_band_gap_in_mTASK_in_eV": 0.05}, "notes_on_the_results": {"notes": ["Band gap in mTASK, by VASP, on the structure that r²SCAN+rVV10 gave: 2.76 eV, indirect, from Γ to a point near k = (0.2, 0, 0.5). The least direct gap is 2.81 eV, at Γ. Here k is in the reciprocal axes of the conventional cell.", "Band gap in r²SCAN+rVV10 itself, by our DFT code in the ground state: 1.99 eV, indirect, from Γ to a point near k = (0.17, 0, 0.5)."]}, "run_times": {"this_calculation": ["VASP, mTASK ground state and band-edge search (6 atoms, 60 k-points): 98 s on 16 vCPUs (AMD EPYC)."]}}